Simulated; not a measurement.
{"formula": "PrCuAl3", "space_group": "I4mm", "property": "surface energy and work function", "of": {"face": "(1 0 1)", "terminations": ["Al, with Cu at 0.46 Å beneath it as cut", "Pr, with Al at 0.98 Å and Al at 1.61 Å beneath it as cut"]}, "method": {"name": "r²SCAN on a slab", "program": "our DFT code", "known_error": "In our r²SCAN tests, work functions were 0.2 eV too low on average and up to 0.7 (37 faces of 16 crystals), and five elements' mean surface energies within 21% of measurement; compounds' are untested."}, "notes": ["The surface stress is rough: in our test on one face of a metal, it went from 0.8 to 1.9 N/m with the mesh and the thickness.", "The cut breaks 24.8 Pr–Al (3.16 to 3.40 Å), 12.4 Al–Al (2.70 to 3.00 Å), 8.3 Pr–Cu (3.32 Å) and 4.1 Cu–Al (2.45 Å) bonds per nm², for the two new faces together.", "The slab's two sides differ, so its energy and stress are their means, and any pair of numbers is in the order of the terminations.", "The slab is bare and stoichiometric. A learned potential (PET-OMat) chose its cut and starting positions, from which r²SCAN relaxed it, with its middle held. A reconstruction may have been missed, and no other thickness was tried.", "The remaining notes are on the crystal's structure and ground state.", "Pr is calculated as trivalent, with its 4f electrons held in the core, so their moment and levels are left out. Its PAW file is pslibrary's, regenerated with an added f projector that was set by agreement with VASP."], "structure": {"cell": {"a": 4.244, "c": 10.603}, "sites": [["Pr", "2a", 0, 0, 0], ["Cu", "2a", 0, 0, 0.3665], ["Al", "2a", 0, 0, 0.5926], ["Al", "4b", 0, 0.5, 0.2507]], "relaxed_in": "r²SCAN", "starting_structure": "a calculated one from the Materials Project", "slab": {"atoms": 20, "thickness_A": 15.8, "surface_cell": {"a": 4.24, "b": 6.09, "gamma": 110.4}}}, "values": {"mean_surface_energy_J_per_m2": 1.62, "work_function_eV": [4.62, 2.37], "mean_tensile_surface_stress_averaged_over_directions_N_per_m": 0.4, "outer_atoms_move_out_from_slab_middle_A": [{"Al": -0.14}, {"Pr": -0.22}]}, "ground_state": {"method": "r²SCAN", "program": "our DFT code", "energy_above_hull_meV_per_atom": 0, "magnetic_order_without_4f_moments": "none"}, "notes_on_the_results": {"notes": ["Another cut of this face gives 1.55 J/m², as the mean of its two sides."]}, "run_times": {"this_property": ["The learned potential PET-OMat, first guess at the structure, which DFT may not use (5 atoms): 8 s on 4 vCPUs (AMD EPYC).", "The learned potential PET-OMat, screening and relaxations of candidate slabs, 3 runs (at most 112 atoms): from 28 s (1 face) to 2.4 min (12 faces) on 16 vCPUs, summing to 3.4 min.", "Our DFT code, r²SCAN relaxation in a fixed cell, 4 runs (cell with vacuum): from 14 s (15 atoms, 81 k-points, 5 steps) to 77 s (40 atoms, 36 k-points, 4 steps) on 16 vCPUs (AMD EPYC), summing to 2.6 min.", "Our DFT code, r²SCAN single point, 4 runs: from 23 s (10 atoms, 1,105 k-points) to 64 s (40 atoms, 65 k-points, cell with vacuum) on 16 vCPUs, summing to 2.7 min.", "Our DFT code, r²SCAN single point, 4 runs: from 15 s (5 atoms, 13×13×13 k-mesh) to 61 s (5 atoms, 2,025 k-points) on 4 vCPUs (AMD EPYC), summing to 2.6 min.", "Together these used 2.5 vCPU-hours.", "These runs were for 4 cuts of its faces together."]}}